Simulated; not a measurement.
{"formula": "YAg2GaS4", "space_group": "P1", "property": "point defect", "of": {"defect": "Nd on Y's site", "site": ["Y", "1a", 0.8565, 0.0787, 0.4417]}, "method": {"name": "r²SCAN supercell at one k-point, searched from several starting structures in PBEsol, corrected for its size, and set against HSE06's band edges, with the 4f electrons of Nd held in the core, as many as Nd³⁺ has", "program": "VASP 6.6.1, with our DFT code for the band edges and the permittivity, and pydefect 0.10.1 for the correction", "known_error": "This sort of defect wasn't checked systematically, but donors' levels deeper than 0.1 eV were 0.4 eV from measured ones on average, and anion vacancies' 0.6 eV; any level at which the 4f shell of Nd gains or loses an electron is missing, and so is any charge that needs one, and localised holes were up to 0.8 eV too deep; formation energies were 0.5 eV off for Schottky and Frenkel pairs, nearly all in halides, and a like calculation of neutral oxygen vacancies was 0.8 eV off."}, "notes": ["The remaining notes are on the crystal's structure and ground state.", "r²SCAN puts Cu's and Ag's filled d levels too high, so such a compound's gap is typically 0.6 to 1.1 eV too narrow, and can close."], "caution": "Some of these results are doubtful; see the notes after them.", "structure": {"cell": {"a": 7.535, "b": 7.786, "c": 7.801, "alpha": 103.25, "beta": 109.99, "gamma": 112.96}, "sites": [["Ag", "1a", 0, 0, 0], ["Ag", "1a", 0.2212, 0.9388, 0.4368], ["Ag", "1a", 0.4782, 0.1818, 0.1636], ["Ag", "1a", 0.7244, 0.4127, 0.9578], ["Y", "1a", 0.3793, 0.5927, 0.9736], ["Y", "1a", 0.8565, 0.0787, 0.4417], ["Ga", "1a", 0.4332, 0.5495, 0.5205], ["Ga", "1a", 0.9695, 0.5799, 0.5732], ["S", "1a", 0.2873, 0.372, 0.1832], ["S", "1a", 0.3479, 0.3088, 0.6533], ["S", "1a", 0.3521, 0.7784, 0.6914], ["S", "1a", 0.4241, 0.8868, 0.2559], ["S", "1a", 0.812, 0.7776, 0.6268], ["S", "1a", 0.8255, 0.7899, 0.1558], ["S", "1a", 0.8793, 0.3556, 0.2738], ["S", "1a", 0.929, 0.3911, 0.7578]], "relaxed_in": "r²SCAN", "starting_structure": "a calculated one from the Alexandria database"}, "values": {"host_band_gap_eV": 1.76, "stable_charges": [1, 0], "transition_levels": [{"charges": "+1/0", "above_valence_band_eV": 0.12, "below_conduction_band_eV": 1.64}], "formation_energy_with_fermi_level_at_valence_band_top_eV": {"+2": 0.86, "+1": -0.02, "0": 0.1}, "formation_energy_with_fermi_level_in_mid_gap_eV": 0.1, "growth_for_these_energies": {"favours_the_defect": "most", "chemical_potentials_from_elements_at_0_K_eV": {"Nd": -5.69, "Y": -5.77}, "in_equilibrium_with": ["the phases into which the crystal would decompose, in its place", "solid YAgS₂ (structure by analogy)", "solid NdAgS₂ (structure by analogy)"]}, "unpaired_electrons_outside_4f_shells": {"+1": 1, "0": 0}}, "ground_state": {"method": "r²SCAN", "program": "our DFT code", "energy_above_hull_meV_per_atom": 92, "magnetic_order": "none"}, "notes_on_the_results": {"notes": ["Charges from +2 to −2 were calculated, in a supercell of 64 atoms whose images lie 12.2 Å apart. There, at one mean-value k-point, away from Γ, VASP relaxed 18 defect structures with PBEsol, and then, with r²SCAN, the best at each charge that the defect held. A relaxation stops, often at its first step in the second functional, once it is predicted to gain under 4 meV more in the first or 8 meV in the second, and that gain is counted. One that runs out of steps may have up to 50 meV left. The size correction (after Kumagai and Oba) uses a static permittivity of 10.6 to 13.5 by axis. Of two sites it is on the one that is lowest at a charge of 0, by 0.11 eV in PBEsol. Its other charges were started only there, and on another site its levels may differ.", "Aligned by the mean electrostatic potential, HSE06's valence-band top lies 0.44 eV below r²SCAN's, and its conduction-band bottom 0.18 eV above r²SCAN's, whose gap is 1.14 eV with the supercell's settings. Unless it is said below, a deep level stays put while those edges move, so its depth changes by that edge's shift.", "At the level (+1/0) the hole is localised on and around one Ag (one with 3 S neighbours), though it is at the point of spreading. Its energy is taken from the orbital that it empties, in the distorted cell with that orbital filled, since r²SCAN would spread it out, and moves with the valence-band top from r²SCAN to HSE06. In our tests holes that spread this far over their neighbours came out 0.2 to 0.3 eV too deep in a cell of the usual size.", "At a charge of 0, it has 6 S at 2.73 to 3.05 Å, where Y had 6 S at 2.63 to 2.99 Å. At a charge of +1 the defect has the localised hole. 30% of its orbital is on one Ag, with 42% in all on three S nearby. The Ag's 3 bonds to S, of 2.47 Å, shorten by between 0.08 and 0.11 Å. The Ag moves 0.23 Å relative to those neighbours.", "These energies put the crystal 92 meV per atom above its competing phases of other formulas, so it is taken as level with them, which narrows the chemical potentials' range or fixes them.", "At a charge of 0 at least one starting structure didn't settle, or rearranged the whole cell, and is left out. The 4f electrons of Nd are held in the core, so any band edge, level or trapping that they would bring is left out.", "These further numbers aren't settled. The distortion that traps the hole costs 0.60 eV, so that its light would peak at 1.04 eV.", "With the Fermi level less than 0.02 eV above the valence-band top its energy is below zero, so it would form until it had pushed the Fermi level back. No growth is in equilibrium with so unstable a crystal. Its own atoms' chemical potentials are on average 0.09 eV higher than those that are used, and one element's may be many times that, which would shift the formation energies, but not the levels.", "At a charge of +1 the hole is no deeper than so loose a carrier can come out too deep, so it may not be localised at all. An electron that might trap itself beside it wasn't sought. Only the nearest neighbours are listed, so longer bonds may be left out."]}, "run_times": {"this_property": ["Our DFT code, r²SCAN single point (16 atoms, 3×3×3 k-mesh): 25 s on 4 vCPUs (Intel Xeon).", "Our DFT code, HSE06 single point (16 atoms, 48 k-points): 3.5 min on 32 vCPUs (Intel Xeon).", "Our DFT code, r²SCAN single point with band energies (16 atoms, 4×4×4 k-mesh, bands at 4 k-points): 21 s on 16 vCPUs (Intel Xeon).", "Our DFT code, r²SCAN DFPT Γ-point phonons, permittivity and Born charges with their ground state (16 atoms, 4×4×4 k-mesh, further k-points of its own for the field's response): 5.7 min on 16 vCPUs (Intel Xeon).", "pydefect, finite-size charge corrections, 17 runs: 2 to 3 s each on 4 vCPUs, summing to 46 s.", "Its runs, timed or not, include those on the perfect crystal, and any on an element, but not those behind its hull of competing phases."]}}